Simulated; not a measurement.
{"formula": "Mg2Co3Ga4", "space_group": "Fmmm", "property": "magnetocrystalline anisotropy and orbital moments", "method": {"name": "r²SCAN with spin–orbit coupling, in the projected form, by second variation, summed by tetrahedra, without the spins' canting", "program": "dft", "known_error": "On 20 ferromagnetic metals in our tests, given their measured structures and orders, it had the measured easy direction for 16 and the anisotropy constant within a factor of two for 10, but another order can reverse its sign. r²SCAN has no unique form for spins that can tilt. On 60 random magnets with small cells, in the DFT code but with smearing, older PAW data and coarser k-meshes, the spin–orbit part in its multicollinear form, which we trust less, differed from the projected form's by a median of 21%, and had the other sign for 6."}, "notes": ["The anisotropy is for 0 K, and includes the dipolar energy. We haven't tested the orbital moments against measurements.", "The remaining notes are on the crystal's structure and ground state.", "r²SCAN puts the magnetic metals Cr, Fe and Co too low in energy beside many of their compounds, so one that has been made can seem unstable, most of all where that element is among its competing phases.", "r²SCAN can give a metal moments that are too large, or that the real one lacks, and can choose the wrong order."], "caution": "The crystal's structure or ground state is in some doubt; see the notes after the results.", "values": {"anisotropy_constant_MJ_per_m3": 0.081, "anisotropy_energy_meV_per_magnetic_atom": 0.022, "easy_axis": "c", "hard_axis": "b", "direction_is_clear_of_the_k_point_error": true, "orbital_moments_μB": {"spins along c": {"Co1": 0.074, "Co2": 0.088}, "spins along a": {"Co1": 0.072, "Co2": 0.067}}}, "structure": {"cell": {"a": 5.09, "b": 8.416, "c": 12.391}, "sites": [["Mg", "8i", 0, 0, 0.3847], ["Co", "4a", 0, 0, 0], ["Co", "8e", 0.25, 0.25, 0], ["Ga", "16m", 0, 0.1634, 0.1671]], "relaxed_in": "r²SCAN", "starting_structure": "a calculated one from the Alexandria database"}, "ground_state": {"method": "r²SCAN", "program": "dft", "energy_above_hull_meV_per_atom": 67, "magnetic_order": "antiferromagnetic"}, "notes_on_the_results": {"notes": ["In the calculated order, spins are parallel out to 5.09 Å, and opposed in all of the Co2–Co2 pairs at 6.20 Å and in none of the Co1–Co2 pairs at 6.44 Å. An element's sites are numbered as they come in the structure. The real crystal's pattern can be another.", "Spin–orbit coupling is added to the collinear state by second variation. In r²SCAN the spin moments within atomic spheres are Mg ±0.04, Co1 ±1.66, Co2 ±1.63 μB.", "The easiest direction is c. Spins along a cost 0.0223 meV per magnetic atom more, and along b, the hardest, 0.0691. The barrier between the first two is K = 0.081 MJ/m³, to within about 0.018 from the k-points and how they are summed.", "In meV per magnetic atom, the energy along a less that along c is made of +0.069 from spin–orbit coupling in second variation with smearing, +0.001 from removing the smearing and −0.047 from the dipolar fields between the atoms (without a sample's shape). Half the change in each element's spin–orbit energy is Mg +0.001, Co +0.116, Ga −0.050. That splits what two elements cause together equally between them, and would add up to the first part if second order were exact.", "Orbital moments are means over a site's atoms, projected on orthogonalised (Löwdin) atomic orbitals, in second variation, and positive where parallel to the atom's spin.", "The dipolar part is summed over the spin density of the run without spin–orbit coupling. It leaves out each atom's field on itself, taking an atom to be all the points that lie nearest to it. With touching spheres as the atoms, it would be −0.046 meV per magnetic atom, in place of −0.047.", "In its projected form, r²SCAN sees the spin density only along the direction that is being tested, so a tilt of the spins away from that direction has no exchange field. Symmetry lets the spins cant when they lie along some of these directions. The projected form leaves out the energy of that canting, which can exceed the whole anisotropy, and reverse its sign.", "The finest k-mesh has 1,536 points. The directions' energies are summed on it by tetrahedra, which have no smearing but converge more slowly with the k-mesh. The density, the spin and orbital moments and the elements' shares have a Gaussian smearing of 0.1 eV. The PAW data and the cutoff, of 561 eV, are the defaults of the DFT code.", "The remaining notes are on the crystal's structure and ground state.", "Against the structure on which the magnetic orders were first compared, the lowest one's relaxation strains the crystal by up to 1.8% and shifts atoms by up to 0.07 Å."]}, "run_times": {"this_property": ["r²SCAN single point (18 atoms, 192 k-points, spin-polarised): 26 s on 8 vCPUs (Intel Xeon).", "NumPy and SciPy, dipolar sum over the spin density: 7 s on 8 vCPUs (Intel Xeon).", "r²SCAN single point with force-theorem magnetic anisotropy, continued from the converged state (18 atoms, 192 k-points, 1,536-point k-mesh for the non-self-consistent bands, spin-polarised): 5.7 min on 8 vCPUs (Intel Xeon).", "Together these used 50 vCPU-minutes."]}}